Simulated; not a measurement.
{"formula": "MnTi4Se8", "space_group": "C2/m", "property": "relaxed structure and formation energy", "method": {"name": "r²SCAN", "program": "dft", "known_error": "On magnetic metals in our tests, it missed measured formation enthalpies by 0.08 eV per atom and volumes by 2% on average. Its competing phases and elements may have used any of our builds. Put on one zero, their energies agreed within 0.13 meV per atom in nine of ten, but about one magnetic run in fifty ended in another state."}, "notes": ["A learned potential took the relaxation's first steps, and DFT finished it. No distortion of lower symmetry was looked for, except any that an order of spins or orbitals brings, so the crystal may be unstable against one.", "The hull is built from a list of measured and predicted phases of these elements, in the same method. Most of those were relaxed by a learned potential and then loosely by DFT, which in a few left the potential's cell as it was.", "In our tests the cohesive energies of 22 transition metals missed by 0.4 eV per atom on average, and a compound carries its elements' errors in proportion.", "The states at the Fermi level are averaged over about 0.1 eV.", "A label such as Ti1 counts that element's sites, in the structure's order.", "Our list of phases has no other structure of this formula, so none was compared.", "Without a U, r²SCAN can turn an insulating sulfide or selenide with moments into a metal, as r²SCAN did GaV₄S₈ in our tests, though most such metals had no gap in HSE06 either.", "r²SCAN can give a metal moments that are too large, or that the real one lacks, and can choose the wrong order."], "structure": {"cell": {"a": 12.456, "b": 7.213, "c": 8.767, "beta": 134.7}, "sites": [["Mn", "2a", 0, 0, 0], ["Ti", "4h", 0, 0.2625, 0.5], ["Ti", "4i", 0.2552, 0, 0.0085], ["Se", "4i", 0.0348, 0, 0.3338], ["Se", "4i", 0.4603, 0, 0.6682], ["Se", "8j", 0.212, 0.2518, 0.1704]], "relaxed_in": "r²SCAN", "before_relaxation": {"source": "a calculated one, made by putting other elements into a structure from the Materials Project or the Crystallography Open Database and relaxing it with the learned potential PET-OMat", "space_group": "C2/m", "cell": {"a": 12.349, "b": 7.201, "c": 8.714, "beta": 134.47}, "sites": [["Mn", "2a", 0, 0, 0], ["Ti", "4h", 0, 0.2632, 0.5], ["Ti", "4i", 0.2521, 0, 0.0094], ["Se", "4i", 0.0385, 0, 0.3345], ["Se", "4i", 0.4588, 0, 0.6697], ["Se", "8j", 0.2096, 0.254, 0.1718]]}}, "values": {"formation_energy_eV_per_atom": -1.283, "energy_above_hull_meV_per_atom": 0, "cohesive_energy_eV_per_atom": 4.53, "band_gap_eV": 0.0, "states_at_fermi_level_per_eV_per_atom": 0.36, "unenhanced_sommerfeld_coefficient_mJ_per_K2_per_mol_of_atoms": 0.85, "density_g_per_cm3": 5.21, "volume_Å3_per_atom": 21.53, "magnetic_order": "ferrimagnetic", "kind_of_order_is_decided_in_this_method": true, "net_moment_μB_per_formula_unit": 3.08, "dimensions_of_bonding": 3, "is_polar": false, "nearest_neighbours_Å": {"Ti–Se": 2.53, "Mn–Se": 2.64}, "neighbours": {"Mn": "6 Se at 2.64 Å and 2 Ti at 3.13 Å [MnSe₆ octahedron, angles 87 to 93°]", "Ti1": "6 Se (2 at 2.53, 2 at 2.58 and 2 at 2.61 Å) [TiSe₆ octahedron, angles 87 to 95°]", "Ti2": "6 Se at 2.54 to 2.61 Å and 1 Mn at 3.13 Å [TiSe₆ octahedron]", "Se1": "3 Ti at 2.61 Å and 1 Mn at 2.64 Å", "Se2": "3 Ti (2 at 2.53 and 1 at 2.54 Å)", "Se3": "3 Ti (2 at 2.58 and 1 at 2.59 Å) and 1 Mn at 2.64 Å"}, "shortest_distances_of_other_pairs_Å": {"Ti–Ti": 3.43}, "lowest_mixture_of_other_formulas": [{"formula": "MnTi5Se10", "space_group": "P-1", "share_of_atoms": 0.615, "formation_energy_eV_per_atom": -1.282, "structure_is_by_analogy": true}, {"formula": "MnTi3Se6", "space_group": "R-3", "share_of_atoms": 0.385, "formation_energy_eV_per_atom": -1.27, "structure_is_from": "Alexandria"}], "energy_above_that_mixture_meV_per_atom": -5}, "notes_on_the_results": {"notes": ["Through its 6 Se, Mn shares faces with 2 Ti, and corners with 12 Ti. Through its 6 Se, Ti1 shares edges with 6 Ti, and corners with 4 Mn. Through its 6 Se, Ti2 shares a face with 1 Mn, edges with 6 Ti, and corners with 2 Mn.", "The formation energy is relative to antiferromagnetic δ-Mn (lower in r²SCAN than its usual form), ω-Ti (lower in r²SCAN than its usual form) and trigonal Se.", "The relaxed crystal is itself among the listed phases, one built by analogy with a form of FeTi₄Se₈."]}, "run_times": {"relaxation_and_ground_state": ["r²SCAN single point, 8 runs (spin-polarised): from 23 s (13 atoms, 128 k-points, light settings) to 2.0 min (26 atoms, 60 k-points, light settings) on 4 vCPUs, summing to 9.2 min.", "r²SCAN single point, 5 runs (spin-polarised): from 17 s (13 atoms, 120 k-points, light settings) to 2.9 min (52 atoms, 96 k-points) on 16 vCPUs (AMD EPYC), summing to 6.2 min.", "r²SCAN relaxation, 3 runs (spin-polarised): from 40 s (13 atoms, 144 k-points, 6 steps) to 2.8 min (52 atoms, 42 k-points, 5 steps) on 16 vCPUs (AMD EPYC), summing to 4.6 min.", "r²SCAN single point (13 atoms, 108 k-points, spin-polarised, light settings): 56 s on 4 vCPUs (AMD EPYC 9R45).", "r²SCAN single point with band energies (13 atoms, 384 k-points, bands at 239 k-points, spin-polarised): 70 s on 16 vCPUs (AMD EPYC).", "Together these used 3.9 vCPU-hours."]}}